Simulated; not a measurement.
{"formula": "Ca4CuAg3", "space_group": "Pmm2", "property": "orbital make-up of the electronic states", "method": {"name": "r²SCAN, with Löwdin's projections of the states", "program": "our DFT code", "known_error": "In our tests on 61 crystals, our DFT code and VASP agreed within 0.05 eV on a centre and 1 point on a share nine times in ten, but another choice of orbitals often changes a share by 10 to 60% of itself, and typically moves a centre by 0.1 eV, or by 0.3 for an early metal's d and 0.7 for a metal's p."}, "notes": ["Our DFT code projects the states on free atoms' orbitals, made orthogonal by Löwdin's method, and our own script averages over energy, so counts and shares are approximate.", "A shell's centre is the mean energy of the middle 80% of its filled states, over all its element's atoms, and its marks are the means around their 10% and 90% points. Its count includes its share of the bonds, so a formally empty shell has one too.", "Energies are from the Fermi level, and states are counted down to −12 eV. A shell may have gaps between its marks, so its centre is a mean and needn't be a level. Weight in a distant band can pull a mark far out, and the centre too.", "Densities of states are of both spins, and are converged to about 5%, except beside narrow peaks and in dips. Those at the Fermi level are averaged over about 0.1 eV, so beside a steep edge they take in its tail.", "The empty d shell of Ca is projected on for the shares, and not for the counts.", "The d shell of Ca is wide enough to take in part of the neighbours' states, so its weight at the Fermi level can be too high."], "caution": "Some of these results are doubtful; see the notes after them.", "values": {"filled_shells": {"Cu 3d": {"electrons_per_atom": 9.9, "centre_eV": -2.82, "lower_mark_eV": -3.1, "upper_mark_eV": -2.5}, "Ag 4d": {"electrons_per_atom": 9.9, "centre_eV": -5.22, "lower_mark_eV": -5.7, "upper_mark_eV": -4.6}}, "states_at_the_fermi_level_per_eV_per_atom": 0.59, "mean_states_per_eV_per_atom_in_ranges_from_the_fermi_level": {"−1.5 to 0 eV": 0.35, "−0.3 to 0 eV": 0.47, "0 to 0.3 eV": 0.6, "0 to 1.5 eV": 0.76}, "shares_at_the_fermi_level_percent": {"Ca 3d": 47, "Ag 4d": 2, "Cu 3d": 1, "the rest": 50}, "states_at_the_fermi_level_per_eV_per_atom_of_its_element": {"Ca 3d": 0.55, "Cu 3d": 0.054, "Ag 4d": 0.03}}, "structure": {"cell": {"a": 4.133, "b": 4.532, "c": 11.128}, "sites": [["Ca", "1a", 0, 0, 0], ["Ca", "1b", 0, 0.5, 0.2912], ["Ca", "1c", 0.5, 0, 0.5114], ["Ca", "1d", 0.5, 0.5, 0.7873], ["Cu", "1a", 0, 0, 0.7124], ["Ag", "1b", 0, 0.5, 0.5837], ["Ag", "1c", 0.5, 0, 0.2219], ["Ag", "1d", 0.5, 0.5, 0.0722]], "relaxed_in": "r²SCAN", "starting_structure": "a calculated one from the Alexandria database"}, "ground_state": {"method": "r²SCAN", "program": "our DFT code", "energy_above_hull_meV_per_atom": 13, "magnetic_order": "none"}, "notes_on_the_results": {"notes": ["Within 1.5 eV of the Fermi level the density of states, per eV and atom and averaged over about 0.1 eV, is highest (1.02) at the upper end of that range. Within 1.5 eV of the Fermi level it is lowest (0.19) at −1.20 eV.", "The rest of the states lies in shells that aren't named, such as most elements' outer s, or in no orbital, as between the atoms. At the Fermi level it is so large that the named shells are a poor description. Most metals' empty p shells aren't projected on, so their neighbours' counts and shares take in part of that weight."]}, "run_times": {"this_property": ["Our DFT code, r²SCAN single point with density of states, 2 runs (8 atoms, 288 k-points, 1,440-point k-mesh for the density of states): 48 to 50 s each on 16 vCPUs (AMD EPYC).", "Of these, the runs added for the analysis of the shells (methods run: r²SCAN) used 13 vCPU-minutes.", "Of these, the runs added for the analysis of the Fermi level (methods run: r²SCAN) used 13 vCPU-minutes.", "A calculation may also rest on runs that weren't added for it."]}}